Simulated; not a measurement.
{"formula": "ThB6", "space_group": "Pm-3m", "property": "relaxed structure and formation energy", "method": {"name": "r²SCAN", "program": "our DFT code", "known_error": "On alloys and other crystals with few anions or none in our tests, it missed measured formation enthalpies by 0.05 eV per atom and volumes by 1.5% on average. Its competing phases and elements may have used one too. Put on one zero, their energies agreed within 0.13 meV per atom in nine of ten, but about one magnetic run in fifty ended in another state."}, "notes": ["A learned potential took the relaxation's first steps, and DFT finished it. No distortion of lower symmetry was looked for, except any that an order of spins or orbitals brings, so the crystal may be unstable against one.", "The values with spin–orbit coupling rest on a further run, with no atom moved. All the others leave it out. In our tests on ThN and ThTe, the coupling raised the formation energy by 0.01 eV per atom in our DFT code, but by 0.06 and 0.03 in VASP.", "The hull is built from a list of measured and predicted phases of these elements, in the same method. Most of those were relaxed by a learned potential and then loosely by DFT, which in a few left the potential's cell as it was.", "In our tests the cohesive energies of Th to Cm missed by up to 1 eV per atom.", "The states at the Fermi level are averaged over about 0.1 eV.", "The formation energy is relative to fcc Th and α-rhombohedral B.", "Our list of phases has no other structure of this formula, so none was compared.", "Thorium has no stable isotope, so this crystal is radioactive."], "values": {"formation_energy_eV_per_atom": -0.528, "energy_above_hull_meV_per_atom": 0, "cohesive_energy_eV_per_atom": 6.68, "band_gap_eV": 0.0, "states_at_fermi_level_per_eV_per_atom": 0.2, "unenhanced_sommerfeld_coefficient_mJ_per_K2_per_mol_of_atoms": 0.47, "density_g_per_cm3": 7.11, "volume_Å3_per_atom": 9.91, "magnetic_order": "none", "formation_energy_with_spin_orbit_eV_per_atom": -0.519, "band_gap_with_spin_orbit_eV": 0.0, "states_at_fermi_level_with_spin_orbit_per_eV_per_atom": 0.2, "dimensions_of_bonding": 3, "is_polar": false, "nearest_neighbours_Å": {"B–B": 1.62, "Th–B": 3.02}, "neighbours": {"Th": "24 B at 3.02 Å", "B": "5 B (1 at 1.62 and 4 at 1.76 Å) and 4 Th at 3.02 Å"}, "lowest_mixture_of_other_formulas": [{"formula": "Th2B15", "space_group": "P4/mmm", "share_of_atoms": 0.694, "formation_energy_eV_per_atom": -0.429, "structure_is_from": "the Materials Project"}, {"formula": "ThB4", "space_group": "P4/mbm", "share_of_atoms": 0.306, "formation_energy_eV_per_atom": -0.652, "structure_is_from": "the Materials Project"}], "energy_above_that_mixture_meV_per_atom": -31}, "measured": ["Measured at an unlisted temperature: a = 4.113 Å (Blum and Bertaut, Acta Crystallographica, 1954; COD 1009032). The relaxed volume is 0.4% smaller. Only the cell is compared, since that entry's coordinates are uncertain.", "The measured superconducting critical temperature is 0.74 K (quoted by Buzea and Yamashita, arXiv:cond-mat/0108265, 2001).", "Measured: Sommerfeld coefficient 0.686 mJ/(K²·mol of atoms).", "Measured: band gap 0 eV (CaB6 type, a metal, no gap).", "Measured: cohesive energy 6.26 eV per atom (cubic, atomization energy from thermochemical data at 298 K).", "Measured: density 7.1 g/cm³ (given as specific gravity).", "Measured: density 6.99 g/cm³ (cubic).", "Measured: formation enthalpy -66 kcal/mol (cubic, D2_1 type, 298 K).", "Measured: formation enthalpy -228 kJ/mol (cubic, 298 K).", "Measured: volume 9.80 Å³/atom (diffraction)."], "structure": {"cell": {"a": 4.108}, "sites": [["Th", "1a", 0, 0, 0], ["B", "6f", 0.1976, 0.5, 0.5]], "relaxed_in": "r²SCAN", "before_relaxation": {"source": "a calculated one from the Materials Project", "space_group": "Pm-3m", "cell": {"a": 4.109}, "sites": [["Th", "1a", 0, 0, 0], ["B", "6f", 0.1976, 0.5, 0.5]]}}, "notes_on_the_results": {"notes": ["The relaxed crystal is itself among the listed phases, one from the Materials Project, and the Materials Project or the COD lists a sample in its space group.", "No lower state came from starting with parallel or opposed spins."]}, "run_times": {"relaxation_and_ground_state": ["The learned potential PET-MAD, first guess at the structure, which DFT may not use (7 atoms): 11 s on 4 vCPUs (AMD EPYC).", "Our DFT code, r²SCAN single point, 9 runs: from 4 s (7 atoms, 432 k-points, light settings) to 10 s (14 atoms, 216 k-points, spin-polarised, light settings) on 4 vCPUs, summing to 55 s.", "Our DFT code, r²SCAN relaxation (7 atoms, 9×9×9 k-mesh, 6 steps): 7 s on 4 vCPUs (AMD EPYC).", "Our DFT code, r²SCAN single point with band energies (7 atoms, 686 k-points, bands at 118 k-points): 7 s on 4 vCPUs (AMD EPYC).", "Our DFT code, r²SCAN single point with density of states (7 atoms, 256 k-points, 2,048-point k-mesh for the density of states): 6 s on 4 vCPUs (AMD EPYC).", "Our DFT code, r²SCAN+SOC single point with density of states (7 atoms, 256 k-points, 2,048-point k-mesh for the density of states): 6 s on 16 vCPUs (AMD EPYC).", "Together these used 7.3 vCPU-minutes."]}}